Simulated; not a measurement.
{"formula": "BaP2", "space_group": "P2_1/c", "property": "surface energy and band edges", "of": {"face": "(0 0 1)", "termination": "half a plane of Ba, with P at 0.19 Å and P at 0.94 Å beneath it as cut"}, "method": {"name": "r²SCAN+rVV10 on a slab", "program": "dft"}, "notes": ["The cut leaves half of one plane on each side, and a face that ends in a whole plane can have very different values.", "The slab is bare and stoichiometric. A learned potential (PET-OMat) chose its cut and starting positions, from which r²SCAN+rVV10 relaxed it, with its middle held."], "caution": "Some of these results are doubtful; see the notes after them.", "values": {"surface_energy_J_per_m2": null, "ionisation_energy_eV": null, "electron_affinity_eV": null}, "structure": {"cell": {"a": 6.372, "b": 12.17, "c": 7.711, "beta": 126.73}, "sites": [["Ba", "2a", 0, 0, 0], ["Ba", "4e", 0.2731, 0.1611, 0.6666], ["P", "4e", 0.1764, 0.7054, 0.3473], ["P", "4e", 0.32, 0.6263, 0.9686], ["P", "4e", 0.4319, 0.6075, 0.3045]], "relaxed_in": "r²SCAN+rVV10", "starting_structure": "a calculated one from the Materials Project", "slab": {"atoms": 108, "thickness_A": 18.5, "surface_cell": {"a": 12.17, "b": 12.74, "gamma": 90.0}}}, "ground_state": {"method": "r²SCAN+rVV10", "program": "dft", "energy_above_hull_meV_per_atom": 0, "magnetic_order": "none"}, "notes_on_the_results": {"notes": ["More than 3.5 Å below the face, neighbouring atoms move 0.5 Å against each other as the slab relaxes, so it may no longer be a piece of this crystal. So its figures are unreliable, and none is given as a value.", "The cut breaks 14.2 Ba–P (3.24 to 3.55 Å) and 2.6 P–P (2.25 Å) bonds per nm², besides 5.2 Ba–P (3.78 to 3.90 Å) contacts, for the two new faces together.", "The remaining notes are on the crystal's structure and ground state.", "At its size, the gap in r²SCAN+rVV10 is typically 20 to 40% too narrow, by our tests, and can be under half the real one."], "on_the_method": {"known_error": "None applies, since it gives no value."}}, "run_times": {"this_property": ["The learned potential PET-OMat, first guess at the structure, which DFT may not use (18 atoms): 13 s on 4 vCPUs (AMD EPYC).", "The learned potential PET-OMat, screening and relaxations of candidate slabs, 3 runs (at most 128 atoms): from 2.1 min (1 face) to 11 min (15 faces) on 16 vCPUs (AMD EPYC), summing to 16 min.", "r²SCAN+rVV10 relaxation in a fixed cell, 14 runs (cell with vacuum): from 24 s (36 atoms, 9 k-points, 5 steps) to 4.1 min (108 atoms, 9 k-points, 9 steps) on 16 vCPUs (AMD EPYC), summing to 22 min.", "r²SCAN+rVV10 single point, 21 runs: from 8 s (18 atoms, 90 k-points) to 4.3 min (108 atoms, 25 k-points, cell with vacuum) on 16 vCPUs (AMD EPYC), summing to 28 min.", "r²SCAN+rVV10 single point with band energies, 3 runs: from 11 s (18 atoms, 40 k-points, bands at 1 k-point) to 4.7 min (108 atoms, 25 k-points, bands at 14 k-points, cell with vacuum) on 16 vCPUs (AMD EPYC), summing to 6.3 min.", "HSE06 single point with band energies (18 atoms, 40 k-points, bands at 2 k-points): 22 s on 32 vCPUs (AMD EPYC).", "HSE06 single point, 2 runs (36 atoms, 8 k-points, cell with vacuum): 16 to 55 min each on 16 vCPUs (AMD EPYC).", "HSE06 single point (72 atoms, 4 k-points, cell with vacuum): 2.7 h on 32 vCPUs (AMD EPYC).", "Together these used 124 vCPU-hours.", "These runs were for 5 cuts of its faces together."]}}